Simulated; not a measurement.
{"what": "The passage of one Sb atom through monolayer 1T-ZrS₂ with no defect.", "series": ["Metals through monolayer 1T-ZrS₂ with no defect (the metal changes)", "Sb through openings in monolayer 1T-ZrS₂ (the opening changes)", "Sb through sheets with no defect (the sheet changes)"], "method": "Plane-wave PAW DFT in our DFT code, with a smooth cutoff about 330 eV, Gaussian smearing of 0.01 eV, a dipole correction and a search for lower electronic states at each minimum and top. Structures, and every value that names no other method, are from r²SCAN+rVV10 on Γ alone, at its own lattice constant. The values of HSE06+rVV10, rev-vdW-DF2, RPBE are single points at those structures, and not their own minima or saddles. HSE06's rVV10 has our DFT code's own fitted damping. RPBE has no dispersion. Each value under energies includes the change that r²SCAN+rVV10 gave on a Γ-centred 3×3 k-mesh. The periodic cell is neutral, with one guest, and the sheet free-standing, with no substrate, metal film or field. Energies are static, with no zero-point or thermal terms, and with collinear spin and no spin–orbit coupling.", "search": "The learned potential PET-MAD-S 1.6 proposed the structures: it dropped the atom on up to ten spots of each face (or of one, where they're alike) and put it at 16 random places in the sheet, all within 2.4 Å of the cell's middle, and relaxed 9 ways through, of which 1 had its minima relaxed in DFT. The minima and tops given here were then relaxed in r²SCAN+rVV10, with every atom free and the cell fixed, the tops by a climbing elastic band. The atom was also dropped on any of the usual sites that those lacked in r²SCAN+rVV10 itself. The path is the lowest over all those hops, which may be joined through copies by symmetry. Hops that looked far lower than the highest weren't climbed. No path was tried on which the atom stays behind in place of one of the sheet's, so a lower route may exist. The landings and the path were chosen on the coarser k-mesh. In choosing the deepest minimum, one more within 0.15 eV of the lowest was also compared on the finer one.", "lab_check": "The barriers are unchecked, as we found no measured one for a metal's passage through a known opening. Against related measurements, mostly on supported sheets or bulk crystals, r²SCAN+rVV10 missed two of our marks. Taking a top under the free atom's energy plus 0.3 eV as passable, it gave 4 of 5 reported outcomes (3 of them inferred with DFT's help), but not the only one that was blocked, Au at bilayer silica. For K on graphene it gave a binding 46% (0.46 eV) stronger, and a height just over 7% lower, than those on graphite, against marks of 25% and 7%. It met our marks on 6 bond lengths in graphene's holes (1.2% off on average; 4 are EXAFS fits of N-doped carbon powders) and on adatoms' sites and magnetism (5 of 6 right, but not Co's site).", "known_errors": "The search can miss a lower path or minimum. A second one, with other random starts and twice the effort, moved 5 of 58 random cases' barriers by over 0.1 eV: one down by 0.4 eV (53%), and four up by 8 to 14%. Another learned potential led DFT to a barrier over 0.1 eV lower in 2 of 27 (by 4 to 5%), and to such a deeper minimum in 1 of 28 (by 7% of its binding). Cells about twice as large moved 10 barriers by 0.05 eV on average (1.5% of their mean, but 45% of the smallest), and their binding energies by up to 7%, though the cases that depend most on the k-mesh weren't among them. In 4 cases VASP, on the same structures, differed by up to 0.02 eV in the barrier (at most 8%) and up to 0.13 eV in the binding energy (29% of that one).", "definitions": "A minimum counts if the guest has pulled none of the sheet's atoms from its place, or else only where no other was found. A landing is the lowest such one that an atom dropped from that side relaxed into, which can lie within the sheet, or at which the proposed paths stopped at over 1.9 Å from the middle on that side, if the way from there has the same top. A barrier is the path's top over that landing, so it leaves out the energy to get away again afterwards. The binding energy is the free atom's and the empty sheet's, less that of the deepest minimum that counts, which needn't lie on the path. A height is over the sheet's middle plane, as that lies about the atom. The solid metal is rhombohedral Sb.", "doubts": ["Some of these results are doubtful; see the notes after them."], "empty_sheet": {"cell": "Zr16S32", "unstrained_lattice_constant_A": 3.678, "faces_are_alike": true, "widest_straight_channel_radius_to_the_nuclei_A": 1.21, "cell_moment_muB": {"r²SCAN+rVV10": 0.0, "HSE06+rVV10": 0.0, "rev-vdW-DF2": 0.0, "RPBE": 0.0}, "highest_filled_and_lowest_empty_level_from_the_upper_vacuum_eV": {"r²SCAN+rVV10": [-6.78, -5.27], "HSE06+rVV10": [-7.12, -5.12]}}, "free_atom_moment_muB": {"r²SCAN+rVV10": 3.0, "HSE06+rVV10": 3.0, "rev-vdW-DF2": 3.0, "RPBE": 3.0}, "energies": {"barrier_from_above_eV": {"r²SCAN+rVV10": 2.9, "HSE06+rVV10": 2.73, "rev-vdW-DF2": 2.75, "RPBE": 2.54}, "binding_energy_eV": {"r²SCAN+rVV10": 0.55, "HSE06+rVV10": 0.51, "rev-vdW-DF2": 0.77, "RPBE": 0.25}, "top_over_the_free_atom_eV": {"r²SCAN+rVV10": 2.51, "HSE06+rVV10": 2.34, "rev-vdW-DF2": 1.8, "RPBE": 2.31}, "top_over_the_deepest_minimum_eV": {"r²SCAN+rVV10": 3.06, "HSE06+rVV10": 2.85, "rev-vdW-DF2": 2.57, "RPBE": 2.57}, "deepest_minimum_over_the_solid_metal_eV": {"r²SCAN+rVV10": 2.24}, "top_over_the_solid_metal_eV": {"r²SCAN+rVV10": 5.3}}, "agreement": {"barrier_from_above": "The 4 functionals span 0.36 eV (12% of r²SCAN+rVV10's value), and agree on the sign.", "binding_energy": "The 4 functionals span 0.52 eV (95% of r²SCAN+rVV10's value), and agree on the sign.", "top_over_the_free_atom": "The 4 functionals span 0.71 eV (28% of r²SCAN+rVV10's value), and agree on the sign."}, "rates": {"about": "log₁₀ of the passages a second of an atom at the upper landing, by Arrhenius's law with an assumed, and not calculated, attempt frequency of 10¹³ per second. It leaves out getting away on the far side, and the atom's leaving by easier ways.", "at_100_C": {"r²SCAN+rVV10": -26.2, "HSE06+rVV10": -23.9, "rev-vdW-DF2": -24.1, "RPBE": -21.3, "spread_in_decades": 4.9}, "at_400_C": {"r²SCAN+rVV10": -8.7, "HSE06+rVV10": -7.4, "rev-vdW-DF2": -7.6, "RPBE": -6.0, "spread_in_decades": 2.7}}, "landing_from_above": {"height_A": 2.79, "nearest_neighbours_A": {"S": [2.57, 2.58, 2.58], "Zr": [2.82]}, "guest_hirshfeld_moment_muB": 0.01, "guest_bader_charge_e": 0.87, "largest_move_of_a_sheet_atom_A": 0.16, "cell_moment_muB": {"r²SCAN+rVV10": 1.0, "HSE06+rVV10": 1.0, "rev-vdW-DF2": 1.0, "RPBE": 1.0}, "about_the_moments": "On the finer k-mesh r²SCAN+rVV10 gives the cell 0.55 μB, so these moments, and the splitting of any levels, come partly from the coarser one.", "highest_filled_and_lowest_empty_level_from_the_upper_vacuum_eV": {"r²SCAN+rVV10": [-4.94, -4.86], "HSE06+rVV10": [-4.96, -4.7]}}, "deepest_minimum": {"height_A": 3.85, "nearest_neighbours_A": {"S": [2.42]}, "guest_hirshfeld_moment_muB": 1.74, "guest_bader_charge_e": 0.55, "largest_move_of_a_sheet_atom_A": 0.18, "cell_moment_muB": {"r²SCAN+rVV10": 3.0, "HSE06+rVV10": 3.0, "rev-vdW-DF2": 3.0, "RPBE": 3.0}, "about_the_moments": "On the finer k-mesh r²SCAN+rVV10 gives the cell 2.77 μB, so these moments, and the splitting of any levels, come partly from the coarser one.", "highest_filled_and_lowest_empty_level_from_the_upper_vacuum_eV": {"r²SCAN+rVV10": [-4.95, -4.8], "HSE06+rVV10": [-4.96, -4.64]}}, "top_of_the_path": {"height_A": 0.66, "nearest_neighbours_A": {"S": [2.45], "Zr": [2.73, 2.78, 3.15]}, "guest_hirshfeld_moment_muB": 0.18, "guest_bader_charge_e": 0.28, "sheet_bonds_opened": ["S–Zr from 2.57 to 4.65 Å", "S–Zr from 2.57 to 4.82 Å", "S–Zr from 2.57 to 4.31 Å"], "largest_move_of_a_sheet_atom_A": 1.61, "cell_moment_muB": {"r²SCAN+rVV10": 1.0, "HSE06+rVV10": 1.0, "rev-vdW-DF2": 1.0, "RPBE": 1.0}, "highest_filled_and_lowest_empty_level_from_the_upper_vacuum_eV": {"r²SCAN+rVV10": [-5.45, -5.18], "HSE06+rVV10": [-5.57, -5.04]}, "energy_of_bending_the_sheet_alone_eV": 4.34}, "path": {"about": "From above to below, in r²SCAN+rVV10, without the finer mesh. Energies count from the landing from above, and the images' include the smearing's entropy.", "steps": [{"minimum_eV": 0.0, "height_A": 2.79, "nearest_neighbours_A": {"S": [2.57, 2.58, 2.58], "Zr": [2.82]}}, {"hop": "climbed", "top_eV": 2.74, "images_height_A": [2.79, 2.31, 2.25, 0.66, -0.82, -2.11, -2.19, -2.35, -2.79], "images_eV": [0.0, 0.35, 1.37, 2.74, 2.7, 0.96, 0.59, 0.35, 0.0], "images_cell_moment_muB": [1.0, 1.0, 1.0, 1.0, 1.0, 1.0, 1.0, 1.0, 1.0]}, {"minimum_eV": 0.0, "height_A": -2.79, "nearest_neighbours_A": {"S": [2.57, 2.58, 2.58], "Zr": [2.82]}}]}, "structures": {"about": "Cartesian positions in Å, from r²SCAN+rVV10, of the guest and of 24 of the sheet's atoms about its way.", "cell": [[14.714, 0.0, 0.0], [-7.357, 12.742, 0.0], [0.0, 0.0, 17.0]], "empty": ["Zr -0.92 1.59 0.00", "S 0.92 0.53 1.44", "S -0.92 -0.53 -1.44", "S -0.92 3.72 1.44", "S -2.76 2.65 -1.44", "Zr 0.92 -1.59 0.00", "S 2.76 -2.65 1.44", "S 0.92 -3.72 -1.44", "Zr 2.76 1.59 0.00", "S 4.60 0.53 1.44", "S 2.76 -0.53 -1.44", "Zr 0.92 4.78 0.00", "S 2.76 3.72 1.44", "S 0.92 2.65 -1.44", "Zr 4.60 -1.59 0.00", "S 4.60 2.65 -1.44", "S -4.60 -2.65 1.44", "Zr -4.60 1.59 0.00", "S -2.76 0.53 1.44", "S -4.60 -0.53 -1.44", "Zr -0.92 -4.78 0.00", "Zr -2.76 -1.59 0.00", "S -0.92 -2.65 1.44", "S -2.76 -3.72 -1.44"], "landing_from_above": ["Sb 0.91 -1.60 2.76", "Zr -0.98 1.62 -0.08", "S 0.91 0.67 1.52", "S -0.90 -0.54 -1.49", "S -0.91 3.71 1.42", "S -2.81 2.65 -1.45", "Zr 0.92 -1.59 -0.06", "S 2.87 -2.74 1.52", "S 0.92 -3.70 -1.49", "Zr 2.82 1.61 -0.04", "S 4.56 0.51 1.47", "S 2.76 -0.53 -1.46", "Zr 0.92 4.77 -0.04", "S 2.74 3.72 1.43", "S 0.93 2.63 -1.46", "Zr 4.65 -1.55 -0.04", "S 4.64 2.65 -1.44", "S -4.59 -2.66 1.43", "Zr -4.62 1.60 0.09", "S -2.73 0.51 1.45", "S -4.62 -0.48 -1.43", "Zr -0.91 -4.85 -0.07", "Zr -2.81 -1.55 -0.07", "S -1.04 -2.72 1.52", "S -2.73 -3.70 -1.44"], "deepest_minimum": ["Sb 0.94 0.55 3.77", "Zr -1.02 1.65 -0.14", "S 0.92 0.53 1.35", "S -0.92 -0.53 -1.47", "S -0.91 3.67 1.42", "S -2.82 2.69 -1.49", "Zr 0.92 -1.71 -0.14", "S 2.73 -2.62 1.42", "S 0.92 -3.79 -1.49", "Zr 2.86 1.65 -0.14", "S 4.55 0.54 1.42", "S 2.76 -0.53 -1.47", "Zr 0.92 4.78 -0.02", "S 2.75 3.67 1.42", "S 0.92 2.66 -1.47", "Zr 4.60 -1.59 -0.02", "S 4.66 2.69 -1.49", "S -4.59 -2.65 1.44", "Zr -4.62 1.59 0.05", "S -2.72 0.54 1.42", "S -4.61 -0.52 -1.43", "Zr -0.93 -4.80 0.05", "Zr -2.76 -1.59 -0.02", "S -0.89 -2.62 1.42", "S -2.75 -3.73 -1.43"], "top_of_the_path": ["Sb 0.10 -0.14 0.66", "Zr -1.21 2.11 1.50", "S 1.11 1.16 2.48", "S -0.89 -0.78 -2.13", "S -0.95 4.46 2.06", "S -2.54 2.49 -0.61", "Zr 1.08 -1.94 -1.20", "S 2.53 -2.65 0.85", "S 1.02 -4.22 -2.14", "Zr 2.70 1.61 0.38", "S 4.59 0.31 1.50", "S 2.90 -0.31 -1.64", "Zr 0.91 4.78 0.29", "S 2.86 3.85 1.65", "S 0.64 2.53 -0.75", "Zr 4.60 -1.60 -0.23", "S 4.50 2.53 -1.26", "S -4.31 -2.66 1.07", "Zr -4.59 1.62 0.62", "S -3.07 0.89 2.42", "S -4.54 -0.23 -1.27", "Zr -0.89 -4.99 -0.52", "Zr -2.70 -1.90 -0.84", "S -0.88 -2.71 0.70", "S -2.86 -4.01 -1.99"]}, "notes_on_the_results": {"doubts": ["The finer k-mesh moved r²SCAN+rVV10's binding energy from 0.75 to 0.55 eV, so it probably depends on the cell's size too. On that mesh the guest leaves a band partly filled, which at this coverage costs an energy that a lone atom wouldn't pay."]}, "run_times": ["relaxation with r²SCAN+rVV10 in our DFT code (3 atoms): 7 s on 8 vCPUs (AMD EPYC).", "starting structures, relaxed by the learned potential PET-MAD-S 1.6 (48 atoms): 31 s on 4 vCPUs (AMD EPYC).", "r²SCAN+rVV10 relaxations in our DFT code, with searches for lower electronic states, 6 runs (48 to 49 atoms): 28 to 435 s each on 16 vCPUs (AMD EPYC, Intel Xeon, Intel Xeon 6975P-C).", "a search for resting places and paths, by the learned potential PET-MAD-S 1.6 (49 atoms): 798 s on 8 vCPUs (AMD EPYC).", "r²SCAN+rVV10 climbing elastic band in our DFT code, with a search for lower electronic states at its top (49 atoms): 444 s on 16 vCPUs (AMD EPYC).", "single points in our DFT code, with searches for lower electronic states, by r²SCAN+rVV10, rev-vdW-DF2, RPBE, 5 runs (1 to 49 atoms): 32 to 593 s each on 16 vCPUs (AMD EPYC, AMD EPYC 9755, Intel Xeon).", "HSE06+rVV10 single point in our DFT code, started from r²SCAN+rVV10's, with searches for lower electronic states, 3 runs (49 atoms): 19 to 31 s each on one H100.", "single points in our DFT code, with searches for lower electronic states, by r²SCAN+rVV10 (48 atoms): 26 s on 16 vCPUs (AMD EPYC).", "HSE06+rVV10 single point in our DFT code, started from r²SCAN+rVV10's, with searches for lower electronic states, 2 runs (1 to 48 atoms): 19 to 26 s each on one H200.", "r²SCAN+rVV10 relaxation of the solid metal in our DFT code (2 atoms): 20 s on 8 vCPUs (AMD EPYC)."]}